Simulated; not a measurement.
{"formula": "Cu2SnSiAs4", "space_group": "I-4", "property": "band gap", "method": {"name": "HSE06, without phonons or spin–orbit coupling", "program": "dft", "known_error": "In our tests HSE06 closed several narrow gaps, of up to 0.3 eV, and an optical one of 0.75 eV. A zero can also be false where the real crystal has a lower symmetry."}, "values": {"band_gap_eV": 0.0, "band_gap_with_spin_orbit_eV": null}, "structure": {"cell": {"a": 5.628, "c": 11.114}, "sites": [["Cu", "2a", 0, 0, 0], ["Cu", "2c", 0, 0.5, 0.25], ["Sn", "2b", 0, 0, 0.5], ["Si", "2d", 0, 0.5, 0.75], ["As", "8g", 0.2274, 0.2284, 0.1349]], "relaxed_in": "r²SCAN", "starting_structure": "a calculated one from the Open Quantum Materials Database"}, "ground_state": {"method": "r²SCAN", "program": "dft", "energy_above_hull_meV_per_atom": 46, "band_gap_eV": 0.0, "band_gap_with_spin_orbit_eV": 0.0, "magnetic_order": "none"}, "notes_on_the_results": {"notes": ["HSE06 with spin–orbit coupling wasn't run, since so plain a metal would have no gap with it either."]}, "run_times": {"this_property": ["HSE06 single point with band energies (8 atoms, 5×5×5 k-mesh, bands at 6 k-points): 34 s on 16 vCPUs (AMD EPYC)."]}}